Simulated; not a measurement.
{"formula": "Cs3NaPu2Br9", "space_group": "P-3m1", "property": "Bader charges", "method": {"name": "r²SCAN+U (U = 1 eV on Pu), with Bader's analysis of the density", "program": "our DFT code", "known_error": "In our tests on over 100 crystals, our DFT code's and VASP's mean charges of an element differed by 0.01 e in the median, and by about 0.3 e at most, in perchlorates, where our DFT code's match a calculation with all the electrons."}, "notes": ["A Bader charge is not an oxidation state: in a salt it's usually smaller, and in an alloy it also counts how the atoms share the space.", "Our own script averages the atoms' charges, and gives any maximum of the density on a bond between two like atoms of a non-metal or metalloid to those atoms.", "Electrons between the atoms, as in an electride, count as an atom's unless the density has a maximum there.", "The values leave out spin–orbit coupling.", "The remaining notes are on the crystal's structure and ground state.", "In our tests, r²SCAN+U put plutonium's dihalides, Pu₂Cl₅ and Pu₂Br₅ 40 to 110 meV per atom below mixtures of the metal and the trihalide. That is doubtful, since a study of the phase diagram of Pu and PuCl₃ found no lower chloride (Los Alamos report LADC-5728).", "The ground state's moments on plutonium are the spins alone, without the orbital moments that spin–orbit coupling brings. The real moments on plutonium, and their order, may be quite different, and in many such metals they vanish.", "r²SCAN+U can choose the wrong magnetic order, or give one to a crystal that really has none."], "caution": "The crystal's structure or ground state is in some doubt; see the notes after the results.", "structure": {"cell": {"a": 8.216, "c": 10.096}, "sites": [["Cs", "1a", 0, 0, 0], ["Cs", "2d", "1/3", "2/3", 0.3496], ["Na", "1b", 0, 0, 0.5], ["Pu", "2d", "1/3", "2/3", 0.8233], ["Br", "3e", 0.5, 0, 0], ["Br", "6i", 0.1643, 0.8357, 0.6675]], "relaxed_in": "r²SCAN+U (U = 1 eV on Pu)", "starting_structure": "a calculated one from the Alexandria database"}, "values": {"mean_charges_e": {"Cs": 0.89, "Na": 0.87, "Pu": 1.73, "Br": -0.78}, "mean_basin_volumes_Å3": {"Cs": 44.1, "Na": 9.2, "Pu": 22.6, "Br": 44.0}}, "ground_state": {"method": "r²SCAN+U", "program": "our DFT code", "energy_above_hull_meV_per_atom": 0, "magnetic_order": "ferromagnetic", "kind_of_order_is_decided_in_this_method": false}, "notes_on_the_results": {"notes": ["The remaining notes are on the crystal's structure and ground state.", "The lowest calculated mixture of competing phases rests on the fitted energy of Pu, with which that metal's compounds can be off by 1 eV for each of its atoms. Alloys and other metal-rich compounds of Pu are left out in r²SCAN+U, and one of them might lower the mixture.", "The magnetic order is undecided, since the lowest states are too close to rank with confidence.", "An order of the f orbitals strains the crystal by up to 0.4% and shifts atoms by up to 0.03 Å, which is averaged out in the structure that is given.", "The ground state's Fermi level lies about 0.1 eV above a gap of about 0.9 eV, with 1 electron between them for every 15 atoms, and about 0.1 eV below a gap of about 0.6 eV, with 1 hole between them for every 15 atoms.", "The crystal comes out as a metal with its U, which suits insulators: a U favours moments, and an order of charges or orbitals that would open a gap can be missed."]}, "run_times": {"this_property": ["Our DFT code, r²SCAN+U single point with Bader charges (15 atoms, 144 k-points, spin-polarised): 1.9 min on 16 vCPUs (Intel Xeon)."]}}